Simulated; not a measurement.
{"formula": "Mg6NiCrO8", "space_group": "P4/mmm", "property": "orbital make-up of the electronic states", "method": {"name": "r²SCAN+U (U = 2.4 eV on Ni and 1 eV on Cr), with Löwdin's projections of the states", "program": "our DFT code", "known_error": "In our tests on eleven compounds of Cr to Ni, VASP's U, which acts on other orbitals than our DFT code's, gave the d states 1 to 9 points more of the valence edge, in one made the lowest empty state another band's, and moved the d states' centre up by up to 0.4 eV and the anion's p down by up to 0.6 in the five where those were compared, while another choice of orbitals often changes a share by 10 to 60% of itself."}, "notes": ["Our DFT code projects the states on free atoms' orbitals, made orthogonal by Löwdin's method, and our own script averages over energy, so counts and shares are approximate.", "A shell's centre is the mean energy of the middle 80% of its filled states, over all its element's atoms, and its marks are the means around their 10% and 90% points. Its count includes its share of the bonds, so a formally empty shell has one too.", "What a shell has below the lowest energy that is counted, as in the 2s bands of N, O and F, is left out, so its count can be short.", "Energies are from the valence-band top, and states are counted down to −12 eV. A shell may have gaps between its marks, so its centre is a mean and needn't be a level. Weight in a distant band can pull a mark far out, and the centre too.", "The U lowers the filled states of the shell that it acts on and raises the empty ones, so these figures depend on its size.", "The shares of the highest filled and the lowest empty state are means over any states that are degenerate with them. Those within 0.3 eV can differ, since a flatter band nearby can outweigh that state.", "The rest of the states lies in shells that aren't named, such as most elements' outer s, or in no orbital, as between the atoms. Most metals' empty p shells aren't projected on, so their neighbours' counts and shares take in part of that weight.", "The remaining notes are on the crystal's structure and ground state.", "In our tests on oxides, the gap in r²SCAN with a U missed measured ones by 0.5 eV on average, and was about as often too wide as too narrow.", "r²SCAN+U can choose the wrong magnetic order, or give one to a crystal that really has none."], "caution": "The crystal's structure or ground state is in some doubt; see the notes after the results.", "values": {"filled_shells": {"Ni 3d": {"electrons_per_atom": 8.3, "centre_eV": -4.79, "lower_mark_eV": -7.5, "upper_mark_eV": -3.2}, "Cr 3d": {"electrons_per_atom": 4.5, "centre_eV": -2.93, "lower_mark_eV": -7.0, "upper_mark_eV": -0.5}, "O 2p": {"electrons_per_atom": 5.4, "centre_eV": -5.66, "lower_mark_eV": -7.7, "upper_mark_eV": -3.9}}, "shares_within_0.3_eV_of_the_valence_band_top_percent": {"Cr 3d": 70, "O 2p": 19, "Ni 3d": 4, "the rest": 7}, "shares_within_0.3_eV_of_the_conduction_band_bottom_percent": {"Cr 3d": 80, "O 2p": 11, "Ni 3d": 1, "the rest": 9}, "shares_of_the_highest_filled_state_percent": {"Cr 3d": 70, "O 2p": 24, "the rest": 6}, "shares_of_the_lowest_empty_state_percent": {"Cr 3d": 86, "O 2p": 6, "the rest": 8}}, "structure": {"cell": {"a": 4.179, "c": 8.654}, "sites": [["Mg", "1a", 0, 0, 0], ["Mg", "1b", 0, 0, 0.5], ["Mg", "4i", 0, 0.5, 0.2429], ["Ni", "1c", 0.5, 0.5, 0], ["Cr", "1d", 0.5, 0.5, 0.5], ["O", "2e", 0, 0.5, 0.5], ["O", "2f", 0, 0.5, 0], ["O", "2g", 0, 0, 0.2507], ["O", "2h", 0.5, 0.5, 0.2396]], "relaxed_in": "r²SCAN+U (U = 2.4 eV on Ni and 1 eV on Cr)", "starting_structure": "a calculated one from the Alexandria database"}, "ground_state": {"method": "r²SCAN+U", "program": "our DFT code", "energy_above_hull_meV_per_atom": 111, "magnetic_order": "antiferromagnetic"}, "notes_on_the_results": {"notes": ["The remaining notes are on the crystal's structure and ground state.", "The lowest calculated mixture of competing phases rests on the fitted energy of Ni, with which that metal's compounds are usually off by 0.1 eV for each of its atoms, and seldom by over 0.3. Alloys and other metal-rich compounds of Ni are left out in r²SCAN+U, and one of them might lower the mixture.", "Against the structure on which the magnetic orders were first compared, the lowest one's relaxation strains the crystal by up to 3.4% and shifts atoms by up to 0.14 Å.", "The electrons with a U may settle in several states, and this is the lowest that a search found in this cell."]}, "run_times": {"this_property": ["Our DFT code, r²SCAN+U single point with density of states (32 atoms, 75 k-points, 700-point k-mesh for the density of states, spin-polarised): 64 s on 16 vCPUs (AMD EPYC)."]}}